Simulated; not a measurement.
{"formula": "NaGaBr4", "space_group": "Pnma", "property": "surface energy and band edges", "of": {"face": "(0 1 0)", "termination": "half a plane of Br, with NaGaBr2 at 1.85 Å beneath it as cut"}, "method": {"name": "r²SCAN+rVV10 on a slab, with HSE06 for the band edges that are marked so", "program": "dft", "known_error": "In our tests on ten faces, ionisation energies were on average 0.4 eV off in HSE06 and 0.8 in r²SCAN, and up to 1.1 and 1.7 too low (MgO), and seven faces' affinities 0.3 and 0.4 eV off on average, and up to 0.9 and 1.2; the surface energy is untested."}, "notes": ["The cut leaves half of one plane on each side, and a face that ends in a whole plane can have very different values.", "The cut breaks 4.0 Na–Br (3.03 Å) bonds per nm², for the two new faces together.", "The slab is bare and stoichiometric. A learned potential (PET-OMat) chose its cut and starting positions, from which r²SCAN+rVV10 relaxed it, with its middle held. A reconstruction may have been missed.", "The remaining notes are on the crystal's structure and ground state.", "The gap of a halide in r²SCAN+rVV10 is typically 25 to 35% too narrow, by our tests."], "values": {"surface_energy_J_per_m2": 0.13, "ionisation_energy_eV": 7.64, "electron_affinity_eV": 3.6, "ionisation_energy_hse06_eV": 8.12, "electron_affinity_hse06_eV": 3.35, "gap_at_face_eV": 4.04, "tensile_surface_stress_averaged_over_directions_N_per_m": 0.0, "outer_atoms_move_out_from_slab_middle_A": {"Br": -0.18}}, "structure": {"cell": {"a": 13.708, "b": 7.376, "c": 7.336}, "sites": [["Na", "4c", 0.153, 0.25, 0.0503], ["Ga", "4c", 0.3992, 0.25, 0.2972], ["Br", "4c", 0.037, 0.25, 0.3854], ["Br", "4c", 0.4476, 0.25, 0.6034], ["Br", "8d", 0.2008, 0.4987, 0.7346]], "relaxed_in": "r²SCAN+rVV10", "starting_structure": "a calculated one from the Materials Project", "slab": {"atoms": 72, "thickness_A": 22.1, "surface_cell": {"a": 7.34, "b": 13.71, "gamma": 90.0}}}, "ground_state": {"method": "r²SCAN+rVV10", "program": "dft", "energy_above_hull_meV_per_atom": 0, "magnetic_order": "none"}, "run_times": {"this_property": ["The learned potential PET-OMat, first guess at the structure, which DFT may not use (24 atoms): 8 s on 4 vCPUs (AMD EPYC).", "The learned potential PET-OMat, screening and relaxations of candidate slabs, 3 runs (at most 128 atoms): from 38 s (1 face) to 10 min (13 faces) on 16 vCPUs, summing to 12 min.", "r²SCAN+rVV10 relaxation in a fixed cell, 6 runs (cell with vacuum): from 20 s (24 atoms, 9 k-points, 4 steps) to 90 s (72 atoms, 4 k-points, 6 steps) on 16 vCPUs (Intel Xeon), summing to 4.9 min.", "r²SCAN+rVV10 single point, 7 runs (cell with vacuum): from 9 s (48 atoms, 2 k-points) to 42 s (72 atoms, 4 k-points) on 16 vCPUs, summing to 2.6 min.", "r²SCAN+rVV10 single point, 5 runs (24 atoms): from 28 s (18 k-points) to 42 s (9 k-points, cell with vacuum) on 4 vCPUs (Intel Xeon), summing to 3.0 min.", "r²SCAN+rVV10 single point with band energies, 3 runs (cell with vacuum): from 47 s (48 atoms, 9 k-points, bands at 16 k-points) to 2.2 min (72 atoms, 4 k-points, bands at 12 k-points) on 16 vCPUs (Intel Xeon), summing to 4.0 min.", "r²SCAN+rVV10 single point with band energies (24 atoms, 8 k-points, bands at 1 k-point): 21 s on 4 vCPUs (Intel Xeon).", "HSE06 single point (24 atoms, 8 k-points): 24 s on 32 vCPUs (Intel Xeon).", "HSE06 single point, 3 runs (cell with vacuum): from 31 s (24 atoms, 4 k-points) to 1.7 min (48 atoms, 2 k-points) on 16 vCPUs (Intel Xeon), summing to 2.8 min.", "Together these used 7.5 vCPU-hours.", "These runs were for 3 cuts of its faces together."]}}